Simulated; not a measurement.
{"property": "cleavage", "host": "VC", "host_structure": "rock-salt", "plane": "(2 1 0)", "series": ["The cleavage of rock-salt VC", "The cleavage of rock-salt crystals on (2 1 0)"], "definition": "The work of separation is the energy to part the crystal at a cut, per unit area, and so is the sum of the two new faces' energies. The rigid one moves the two sides apart with no atom relaxed, and the traction is its slope with the opening. The cut is the one with the lowest relaxed work that was found in the plane's own cell, and the lowest work also counts any wider cell that was searched. Griffith's toughness is the stress intensity at which a sharp mode-I crack on this plane releases the lowest work, by anisotropic elasticity in plane strain. It is given as a range over the directions of the crack's front. It leaves out lattice trapping and plastic flow, so a ductile metal's real toughness is far higher. The z axis is the plane's normal, so a slab's upper face is (2 1 0).", "method": "r²SCAN in VASP 6.6.1 (a patched build), on 34 atoms that are 15.8 Å thick, in a cell of 4.14 × 5.08 Å at 66°, with about 12.5 Å of vacuum once they're apart. The learned potential PET-MAD ranked 2 cuts of the plane's own cell, and searched the lowest for other forms, in 34 relaxations from shakes and bursts of heat. No wider cell was searched, but one was started from a like crystal's form. r²SCAN then relaxed the starts that are listed, and every value and structure here is DFT's. No atom was added or removed, and a reconstruction of a longer period would be missed. Proposed forms in which a layer peels off were left out, since in a metastable crystal they begin another phase. So were clean faces on which the search's heat or hard shakes had put an atom on another element's site, or sunk one metal below another, which takes diffusion. The slab's middle, with 10 of its atoms, was held as in the crystal. The rest was relaxed on 48 k-points, and the energy is on 108 k-points, with Methfessel–Paxton smearing of 0.2 eV and, where its faces differ, a dipole correction. A relaxation had that only if the slab has a gap and its two vacuum levels differ by over 1 eV. The closed cell has the same points in the plane, and its cut was opened by lengthening its third vector, with fewer points along that as it opens, which can move the curve's tail by up to 3% of the work. All values are from plane waves to 600 eV and the PAW datasets V_sv_GW and C_GW_new. Stresses were corrected for the basis's Pulay stress. Moments, parallel on each face, were tried on any d elements among the atoms that lose bonds, and then also on any C or N that loses about three or more. A magnetic state is given if it's over 4 meV lower, so where moments are just setting in, a traction can be too high by a few per cent of the peak. PBEsol, RPBE and r²SCAN+rVV10 repeated the key energies, and the traction at r²SCAN's peak, as single points on its structures, strained to their own lattices, but for r²SCAN+rVV10, which is on r²SCAN's. The other functionals had the starting moments of r²SCAN's magnetic states, and tried no others. Bader's charges are from critic2. Neighbours are listed out to 2.53 Å, or to 1.22 times the nearest one's distance if that is more, and gaps are those on the k-mesh. There is no spin–orbit coupling, zero-point motion or temperature.", "known_errors": "The main method missed its check against published measurements, most of them taken from abstracts or at second hand: Griffith's toughness was off by 64% (1.3 MPa√m) at the median of 12 measured planes of metallic crystals, and too low in 9, as plastic flow adds to the real one, and the order was right in 60% of the pairs whose measurements differ by over 30%. The plane of lowest toughness was one that is seen to cleave most readily in 36 of 47 crystals. In a sample of planes, a finer k-mesh or a thicker slab moved the work by under 1%, but by 3% where a face reconstructs deeply. Single points in a second code, our DFT code, on the same structures gave most works within 2%, and all within about 4%. With dispersion a slab still attracts its images: twice the vacuum raised such functionals' works by up to 0.013 J/m², which is 3% of a layered crystal's. A harder search of the wider cells was then added wherever a wider form competes, except in metallic elements, but such a plane may have a still lower one. The traction is that of the cut of the lowest rigid work, and on the learned potential another cut's peak is over 10% lower in 4% of planes.", "doubts": ["Some of these results are doubtful; see the notes after them."], "rigid_work_of_separation_J_per_m2": {"r2SCAN": 6.24, "PBEsol": 6.71, "RPBE": 5.36, "r2SCAN+rVV10": 6.94}, "relaxed_work_of_separation_J_per_m2": {"r2SCAN": 4.6, "PBEsol": 5.12, "RPBE": 3.74, "r2SCAN+rVV10": 5.32}, "relaxed_work_of_separation_in_a_wider_cell_J_per_m2": {"r2SCAN": 3.87, "PBEsol": 4.39, "RPBE": 3.02, "r2SCAN+rVV10": 4.64}, "agreement_on_the_lowest_work": "The methods span 1.62 J/m², or 41% of their mean size.", "peak_traction_GPa": {"r2SCAN": 43.3, "PBEsol": 46.2, "RPBE": 38.9, "r2SCAN+rVV10": 45.1}, "agreement_on_the_traction": "The methods span 7.3 GPa, or 17% of their mean size.", "opening_at_the_peak_r2SCAN_ang": 0.49, "Griffith_toughness_r2SCAN_MPa_sqrt_m": [1.49, 1.51], "stiffness_along_the_normal_r2SCAN_GPa": 631, "cut": {"bonds_broken_in_the_cell": "6 V–C of 2.07 Å", "outermost_atoms": "1 V + 1 C on both faces", "gap_between_its_atomic_planes_ang": 0.93, "bonds_broken_per_nm2": 31.2, "rigid_work_per_broken_bond_r2SCAN_eV": 1.25}, "perfect_crystal_r2SCAN": {"space_group": "Fm-3m (225)", "conventional_cell_to_which_the_indices_refer": {"a_ang": 4.145}, "atoms": [{"element": "V", "neighbours_ang": "6 C at 2.072", "bader_charge_e": 1.6}, {"element": "C", "neighbours_ang": "6 V at 2.072", "bader_charge_e": -1.6}]}, "rigid_opening_r2SCAN": {"columns": ["opening_ang", "energy_J_per_m2", "traction_GPa", "largest_moment_muB"], "rows": ["0 | 0.0 | 0.13 | –", "0.15 | 0.227 | 26.9 | –", "0.3 | 0.737 | 39.3 | –", "0.45 | 1.363 | 43.2 | –", "0.49 | 1.536 | 43.3 | –", "0.6 | 2.01 | 42.4 | –", "0.8 | 2.818 | 38.0 | –", "1.05 | 3.682 | 30.9 | –", "1.4 | 4.6 | 21.7 | –", "1.9 | 5.362 | 11.0 | 0.84", "2.6 | 5.886 | 4.68 | 0.9", "3.6 | 6.153 | 1.26 | 0.92", "apart | 6.239 | – | 0.94"]}, "starts_on_the_coarser_mesh_r2SCAN": [{"start": "the rigid cut", "work_J_per_m2": 4.6, "ended": "as the one given"}, {"start": "a shake of the best", "work_J_per_m2": 4.6}, {"start": "TiC's lowest form", "cells": 2, "cut": "another, which is stepped", "work_J_per_m2": 3.87, "ended": "as the one given"}], "relaxed_slab_r2SCAN": {"work_function_eV": 4.24, "outermost_atoms_of_either_face": [{"element": "C", "depth_ang": 0.0, "moved_outwards_ang": 0.03, "moved_sideways_ang": 0.08, "neighbours_ang": "1 V at 1.989, 2 V at 2.085, 1 V at 2.131", "bader_charge_e": -1.41}, {"element": "V", "depth_ang": 0.23, "moved_outwards_ang": -0.19, "moved_sideways_ang": 0.11, "neighbours_ang": "1 C at 1.851, 1 C at 1.909, 2 C at 2.085", "bader_charge_e": 1.49}, {"element": "C", "depth_ang": 0.94, "moved_outwards_ang": 0.02, "moved_sideways_ang": 0.04, "neighbours_ang": "1 V at 1.851, 1 V at 1.979, 2 V at 2.081, 1 V at 2.150", "bader_charge_e": -1.48}, {"element": "V", "depth_ang": 1.11, "moved_outwards_ang": -0.15, "moved_sideways_ang": 0.12, "neighbours_ang": "1 C at 1.895, 1 C at 1.989, 2 C at 2.081, 1 C at 2.096", "bader_charge_e": 1.52}, {"element": "V", "depth_ang": 1.81, "moved_outwards_ang": 0.08, "moved_sideways_ang": 0.11, "neighbours_ang": "1 C at 1.979, 3 C at 2.078, 1 C at 2.131, 1 C at 2.199", "bader_charge_e": 1.59}], "structure": {"cell_ang": [[4.145, 0.0, 0.0], [2.072, 4.634, 0.0], [0.0, 0.0, 27.3]], "atoms_ang": ["V 0.000 -5.452 6.444", "C -2.072 3.789 6.217", "V 0.000 -8.460 7.324", "C -2.072 0.889 7.157", "V 0.000 -11.236 8.028", "C -2.072 -1.858 8.045", "V 0.000 -13.903 9.113", "C -2.072 -4.646 9.033", "V 0.000 -16.643 9.948", "C -2.072 -7.416 9.944", "V 0.000 -19.479 10.855", "C -2.072 -10.200 10.890", "V 0.000 -22.242 11.811", "C -2.072 -12.975 11.811", "V 0.000 -25.023 12.737", "C -2.072 -15.755 12.737", "V 0.000 -27.803 13.664", "C -2.072 -18.535 13.664", "V 0.000 -30.583 14.591", "C -2.072 -21.316 14.591", "V 0.000 -33.364 15.518", "C -2.072 -24.096 15.518", "V 0.000 -36.127 16.473", "C -2.072 -26.871 16.438", "V 0.000 -38.963 17.380", "C -2.072 -29.654 17.385", "V 0.000 -41.703 18.215", "C -2.072 -32.425 18.296", "V 0.000 -44.370 19.301", "C -2.072 -35.213 19.283", "V 0.000 -47.146 20.004", "C -2.072 -37.960 20.172", "V 0.000 -50.153 20.885", "C -2.072 -40.860 21.111"]}}, "slab_in_the_wider_cell_r2SCAN": {"cell": "4.14 × 9.27 Å", "sort": "a stepped cut, which shares the atoms otherwise between the sides", "work_function_eV": 4.23, "outermost_atoms_of_either_face": [{"element": "C", "depth_ang": 0.0, "neighbours_ang": "1 V at 2.036, 3 V at 2.086", "bader_charge_e": -1.45}, {"element": "V", "depth_ang": 0.2, "neighbours_ang": "1 C at 1.877, 1 C at 1.893, 2 C at 2.083", "bader_charge_e": 1.53}, {"element": "C", "depth_ang": 0.85, "neighbours_ang": "1 V at 1.877, 1 V at 2.058, 2 V at 2.083, 1 V at 2.226", "bader_charge_e": -1.51}, {"element": "V", "depth_ang": 1.06, "neighbours_ang": "1 C at 1.950, 1 C at 1.989, 3 C at 2.086", "bader_charge_e": 1.57}, {"element": "C", "depth_ang": 1.74, "neighbours_ang": "1 V at 1.893, 1 V at 2.021, 2 V at 2.081, 1 V at 2.144", "bader_charge_e": -1.5}], "structure": {"cell_ang": [[4.145, 0.0, 0.0], [0.0, 9.268, 0.0], [0.0, 0.0, 29.0]], "atoms_ang": ["V 0.000 -5.368 6.371", "V 2.072 -48.248 21.728", "C -2.072 3.815 6.174", "C 0.000 -39.023 21.938", "C -2.072 -46.446 22.787", "C 0.000 5.659 7.024", "V 0.000 -55.798 22.591", "V 2.072 -3.650 7.234", "C -2.072 -1.795 7.951", "C 0.000 2.807 7.917", "V 0.000 -11.155 8.152", "V 2.072 -6.307 8.023", "C -2.072 -4.615 8.928", "C 0.000 -0.024 8.892", "V 0.000 -13.883 9.009", "V 2.072 -9.395 9.041", "C -2.072 -7.431 9.765", "C 0.000 -2.754 9.854", "V 0.000 -16.726 9.674", "V 2.072 -12.098 9.903", "C -2.072 -10.189 10.770", "C 0.000 -5.572 10.771", "V 0.000 -19.432 10.849", "V 2.072 -14.840 10.774", "C -2.072 -12.982 11.715", "C 0.000 -8.324 11.686", "V 0.000 -22.223 11.702", "V 2.072 -17.592 11.722", "C -2.072 -15.755 12.627", "C 0.000 -11.121 12.627", "V 0.000 -25.022 12.627", "V 2.072 -20.389 12.627", "C -2.072 -21.315 14.481", "C 0.000 -16.682 14.481", "V 0.000 -30.583 14.481", "V 2.072 -25.949 14.481", "C -2.072 -24.096 15.408", "C 0.000 -19.462 15.408", "V 0.000 -33.363 15.408", "V 2.072 -28.729 15.408", "C -2.072 -26.876 16.334", "C 0.000 -22.242 16.334", "V 0.000 -36.144 16.334", "V 2.072 -31.510 16.334", "C -2.072 -29.649 17.246", "C 0.000 -25.039 17.276", "V 0.000 -38.943 17.259", "V 2.072 -34.306 17.240", "C -2.072 -32.442 18.191", "C 0.000 -27.791 18.191", "V 0.000 -41.734 18.113", "V 2.072 -37.059 18.187", "C -2.072 -35.200 19.197", "C 0.000 -30.609 19.108", "V 0.000 -44.440 19.287", "V 2.072 -39.800 19.058", "V 0.000 -47.283 19.953", "V 2.072 -42.503 19.920", "C -2.072 -38.016 20.034", "C 0.000 -33.339 20.070", "V 0.000 -50.011 20.810", "V 2.072 -45.592 20.939", "C -2.072 -40.835 21.010", "C 0.000 -36.170 21.045", "C -2.072 -18.535 13.554", "C 0.000 -13.901 13.554", "V 0.000 -27.803 13.554", "V 2.072 -23.169 13.554"]}}, "notes_on_the_results": {"doubts": ["A trial of moments didn't converge, so a lower magnetic state may have been missed.", "From either of two starts, a single point for PBEsol's value kept under half the moments of the state that it repeats, so it may be another magnetic state's.", "r²SCAN gave the host's atoms at the faces moments of up to 0.94 μB, though the crystal isn't a magnet. It tends to overstate metals' magnetism.", "A relaxation ended before it had converged."]}, "run_times": ["r²SCAN relaxation of the crystal, in VASP (2 atoms): 183 s on 16 vCPUs (AMD EPYC).", "a search of cuts and their faces on the learned potential PET-MAD (34 atoms): 128 s on 16 vCPUs (AMD EPYC).", "r²SCAN relaxation of a slab, in VASP, 4 runs (34 to 68 atoms): 3,324 to 10,434 s each on 32 vCPUs (AMD EPYC, Intel Xeon).", "r²SCAN trial of moments, in VASP, 2 runs (34 to 68 atoms): 2,282 to 10,759 s each on 32 vCPUs (AMD EPYC, Intel Xeon).", "r²SCAN relaxation of a slab, from a shake, in VASP (34 atoms): 5,221 s on 32 vCPUs (Intel Xeon).", "r²SCAN single point of the closed cell, in VASP (34 atoms): 1,402 s on 32 vCPUs (AMD EPYC).", "r²SCAN single point of a slab, in VASP, 4 runs (34 to 68 atoms): 903 to 4,276 s each on 32 vCPUs (AMD EPYC, Intel Xeon).", "r²SCAN single point of a partly opened cut, in VASP, 11 runs (34 atoms): 1,343 to 28,817 s each on 32 vCPUs (AMD EPYC).", "PBEsol relaxation of the crystal, in VASP (2 atoms): 30 s on 16 vCPUs (Intel Xeon).", "PBEsol single point of the closed cell, in VASP (34 atoms): 1,361 s on 32 vCPUs (AMD EPYC).", "PBEsol single point of a slab, in VASP, 5 runs (34 to 68 atoms): 740 to 5,148 s each on 32 vCPUs (AMD EPYC, Intel Xeon).", "PBEsol single point of a partly opened cut, in VASP (34 atoms): 1,126 s on 32 vCPUs (AMD EPYC).", "RPBE relaxation of the crystal, in VASP (2 atoms): 38 s on 16 vCPUs (AMD EPYC).", "RPBE single point of the closed cell, in VASP (34 atoms): 1,371 s on 32 vCPUs (AMD EPYC).", "RPBE single point of a slab, in VASP, 5 runs (34 to 68 atoms): 785 to 8,254 s each on 32 vCPUs (Intel Xeon).", "RPBE single point of a partly opened cut, in VASP (34 atoms): 1,464 s on 32 vCPUs (Intel Xeon).", "r²SCAN+rVV10 single point of the closed cell, in VASP (34 atoms): 948 s on 32 vCPUs (Intel Xeon).", "r²SCAN+rVV10 single point of a slab, in VASP, 4 runs (34 to 68 atoms): 1,316 to 5,818 s each on 32 vCPUs (AMD EPYC, Intel Xeon).", "r²SCAN+rVV10 single point of a partly opened cut, in VASP (34 atoms): 1,644 s on 32 vCPUs (AMD EPYC).", "r²SCAN phonons and stiffness of the unstrained crystal, in VASP (32 atoms): 2,044 s on 32 vCPUs (Intel Xeon)."]}